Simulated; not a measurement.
{"formula": "InAl2P3", "space_group": "Cc", "property": "band gap", "method": {"name": "HSE06, without phonons or spin–orbit coupling, but for the values that name the coupling", "program": "dft", "known_error": "In our tests on 150 semiconductors to which it gave 1 to 4 eV, HSE06 missed the measured gap by 0.3 eV on average, and was up to about 1 eV too narrow in ionic ones."}, "notes": ["Coordinates of k are in the reciprocal axes of the conventional cell."], "values": {"band_gap_eV": 2.32, "gap_type": "indirect", "valence_top_at": "Γ", "conduction_bottom_at": "zone-boundary point k = (0, 1, 0)", "least_direct_gap_eV": 2.51, "least_direct_gap_at": "zone-boundary point k = (0, 1, 0)", "band_gap_with_spin_orbit_eV": 2.3}, "structure": {"cell": {"a": 6.87, "b": 11.917, "c": 6.865, "beta": 109.34}, "sites": [["In", "4a", 0, 0.0863, 0], ["Al", "4a", 0.0002, 0.4172, 1], ["Al", "4a", 0.0006, 0.2535, 0.5005], ["P", "4a", 0.1067, 0.4179, 0.3673], ["P", "4a", 0.1331, 0.2609, 0.869], ["P", "4a", 0.137, 0.093, 0.3906]], "relaxed_in": "r²SCAN", "starting_structure": "a calculated one from the Alexandria database"}, "ground_state": {"method": "r²SCAN", "program": "dft", "energy_above_hull_meV_per_atom": 3, "band_gap_eV": 1.96, "magnetic_order": "none"}, "notes_on_the_results": {"notes": ["The gap with spin–orbit coupling is HSE06's, less the 0.02 eV that the coupling takes from the gap in r²SCAN on this structure."]}, "run_times": {"this_property": ["HSE06 single point (12 atoms, 36 k-points): 38 s on 16 vCPUs (AMD EPYC).", "r²SCAN+SOC single point with band energies (12 atoms, 36 k-points, with a search for the band edges): 3.3 min on 16 vCPUs (AMD EPYC).", "Together these used 63 vCPU-minutes.", "Of these, the runs added for a study of the band edges with spin–orbit coupling used 53 vCPU-minutes."]}}